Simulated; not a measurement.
{"formula": "Y2CoPt3Ga4", "space_group": "P-4m2", "property": "orbital make-up of the electronic states", "method": {"name": "r²SCAN, with Löwdin's projections of the states", "program": "our DFT code", "known_error": "In our tests on 61 crystals, our DFT code and VASP agreed within 0.05 eV on a centre and 1 point on a share nine times in ten, but another choice of orbitals often changes a share by 10 to 60% of itself, and typically moves a centre by 0.1 eV, or by 0.3 for an early metal's d and 0.7 for a metal's p."}, "notes": ["Our DFT code projects the states on free atoms' orbitals, made orthogonal by Löwdin's method, and our own script averages over energy, so counts and shares are approximate.", "A shell's centre is the mean energy of the middle 80% of its filled states, over all its element's atoms, and its marks are the means around their 10% and 90% points. Its count includes its share of the bonds, so a formally empty shell has one too.", "Energies are from the Fermi level, and states are counted down to −12 eV, or −17 for Y 4d, Ga 4s and Ga 4p. A shell may have gaps between its marks, so its centre is a mean and needn't be a level. Weight in a distant band can pull a mark far out, and the centre too.", "Densities of states are of both spins, and are converged to about 5%, except beside narrow peaks and in dips. Those at the Fermi level are averaged over about 0.1 eV, so beside a steep edge they take in its tail.", "The rest of the states lies in shells that aren't named, such as most elements' outer s, or in no orbital, as between the atoms. Most metals' empty p shells aren't projected on, so their neighbours' counts and shares take in part of that weight.", "The d shell of Y is wide enough to take in part of the neighbours' states, so its weight in the filled states and at the Fermi level can be too high.", "These states are calculated without spin–orbit coupling, which would split Pt 5d.", "The remaining notes are on the crystal's structure and ground state.", "r²SCAN puts the magnetic metals Cr, Fe and Co too low in energy beside many of their compounds, so one that has been made can seem unstable, most of all where that element is among its competing phases.", "r²SCAN can give a metal moments that are too large, or that the real one lacks, and can choose the wrong order."], "values": {"filled_shells": {"Y 4d": {"electrons_per_atom": 1.9, "centre_eV": -2.71, "lower_mark_eV": -6.9, "upper_mark_eV": -0.3}, "Co 3d": {"electrons_per_atom": 7.8, "centre_eV": -1.73, "lower_mark_eV": -3.4, "upper_mark_eV": -0.6}, "Pt 5d": {"electrons_per_atom": 9.0, "centre_eV": -3.83, "lower_mark_eV": -5.4, "upper_mark_eV": -2.2}, "Ga 4s": {"electrons_per_atom": 1.2, "centre_eV": -7.06, "lower_mark_eV": -9.5, "upper_mark_eV": -1.8}, "Ga 4p": {"electrons_per_atom": 2.3, "centre_eV": -3.43, "lower_mark_eV": -7.0, "upper_mark_eV": -0.5}}, "states_at_the_fermi_level_per_eV_per_atom": 0.58, "mean_states_per_eV_per_atom_in_ranges_from_the_fermi_level": {"−1.5 to 0 eV": 0.64, "−0.3 to 0 eV": 0.59, "0 to 0.3 eV": 0.56, "0 to 1.5 eV": 0.48}, "shares_at_the_fermi_level_percent": {"Ga 4p": 35, "Y 4d": 26, "Pt 5d": 14, "Co 3d": 14, "Ga 4s": 3, "the rest": 7}, "states_at_the_fermi_level_per_eV_per_atom_of_its_element": {"Y 4d": 0.75, "Co 3d": 0.83, "Pt 5d": 0.28, "Ga 4s": 0.048, "Ga 4p": 0.5}}, "structure": {"cell": {"a": 4.112, "c": 10.59}, "sites": [["Y", "2g", 0, 0.5, 0.2404], ["Co", "1a", 0, 0, 0], ["Pt", "1b", 0.5, 0.5, 0], ["Pt", "2g", 0, 0.5, 0.6403], ["Ga", "1c", 0.5, 0.5, 0.5], ["Ga", "1d", 0, 0, 0.5], ["Ga", "2g", 0, 0.5, 0.8736]], "relaxed_in": "r²SCAN", "starting_structure": "a calculated one from the Alexandria database"}, "ground_state": {"method": "r²SCAN", "program": "our DFT code", "energy_above_hull_meV_per_atom": 46, "magnetic_order": "antiferromagnetic"}, "notes_on_the_results": {"notes": ["Within 1.5 eV of the Fermi level the density of states, per eV and atom and averaged over about 0.1 eV, is highest (0.77) at −1.05 eV. Within 1.5 eV of the Fermi level it is lowest (0.33) at the upper end of that range."]}, "run_times": {"this_property": ["Our DFT code, r²SCAN single point with density of states (20 atoms, 180 k-points, 896-point k-mesh for the density of states, spin-polarised): 4.0 min on 16 vCPUs (AMD EPYC)."]}}